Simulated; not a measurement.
{"formula": "Ti3Ir", "space_group": "Immm", "property": "plasma frequency and Fermi velocity", "method": {"name": "r²SCAN", "program": "The DFT code and BoltzTraP2 26.3.1", "known_error": "In our tests on 28 metals, its plasma frequencies missed the measured ones by 13% in the median and were mostly too high, most of all in the magnets Fe and FeSn, at 1.7 and 2.6 times the measured."}, "notes": ["BoltzTraP2 interpolated the bands from 1241 irreducible k-points. The sums over the Fermi surface are at 300 K, without spin–orbit coupling, averaged over magnetic domains. The plasma frequency is Drude's, unscreened. All electrons are taken to have one mean free path λ, which isn't calculated. Correlations that make electrons heavier are left out.", "These are the figures of the magnetic order that is given, and can change much with that order."], "caution": "The crystal's structure or ground state is in some doubt; see the notes after the results.", "values": {"plasma_frequency_eV": 3.72, "rms_fermi_velocity_1e5_m_per_s": 3.11, "resistivity_times_mean_free_path_1e-16_ohm_m2": 12.0, "lowest_plasma_frequency_eV": 2.99, "highest_plasma_frequency_eV": 4.06, "resistivity_times_mean_free_path_along_best_axis_1e-16_ohm_m2": 9.91, "resistivity_times_mean_free_path_along_worst_axis_1e-16_ohm_m2": 19.7}, "structure": {"cell": {"a": 3.083, "b": 4.425, "c": 9.148}, "sites": [["Ti", "2a", 0, 0, 0], ["Ti", "4j", 0.5, 0, 0.2619], ["Ir", "2c", 0.5, 0.5, 0]], "relaxed_in": "r²SCAN", "starting_structure": "a calculated one from the Alexandria database"}, "ground_state": {"method": "r²SCAN", "program": "dft", "energy_above_hull_meV_per_atom": 5, "magnetic_order": "antiferromagnetic", "kind_of_order_is_decided_in_this_method": false}, "notes_on_the_results": {"notes": ["The plasma frequency is 4.06 eV along b, 4.00 along a and 2.99 along c, with a root mean square of 3.72. On their own k-mesh, these sums have 0.85 states per eV and atom at the Fermi level.", "The resistivity times λ is 9.91 × 10⁻¹⁶ Ω m² along a, 10.2 along b and 19.7 along c, with a harmonic mean of 12.0.", "The remaining notes are on the crystal's structure and ground state.", "The crystal lies 5 meV per atom above another structure of this formula, a measured one (COD 1537950) in space group Pm-3n.", "The magnetic order is undecided, since the lowest states are too close to rank with confidence. Only some starts reach its moments, and DFT often gives such a metal moments that the real one lacks, so this one's may not be real."]}, "run_times": {"this_property": ["r²SCAN single point with band energies, 6 runs (8 atoms, 2,048 k-points, spin-polarised): from 50 s to 72 s (both of those: bands at 320 k-points) on 16 vCPUs (AMD EPYC), summing to 6.5 min.", "BoltzTraP2, band interpolation and Boltzmann transport, 3 runs (8 atoms): from 6 s (12 bands, 165 irreducible k-points) to 11 s (14 bands, 1,241 irreducible k-points) on 4 vCPUs (AMD EPYC), summing to 23 s.", "Together these used 1.8 vCPU-hours."]}}